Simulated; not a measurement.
{"formula": "Na2PtH6", "space_group": "Fm-3m", "property": "point defect", "of": {"defect": "interstitial H"}, "method": {"name": "HSE06 supercell at one k-point, with the atoms held where r²SCAN left them after a search in PBEsol, and corrected for its size", "program": "VASP 6.6.1, with our DFT code for the band gap and the permittivities, and pydefect 0.10.1 for the correction"}, "notes": ["Charges from +1 to −1 were calculated, in a supercell of 72 atoms whose images lie 10.3 Å apart. There, at one mean-value k-point, away from Γ, VASP relaxed ten defect structures with PBEsol, and then, with r²SCAN, the best at each charge that the defect held. A relaxation stops, often at its first step in the second functional, once it is predicted to gain under 4 meV more in the first or 8 meV in the second, and that gain is counted. One that runs out of steps may have up to 50 meV left. The size correction (after Kumagai and Oba) uses a static permittivity of 6.6.", "Only its likeliest places were calculated, so a lower one may have been missed. Only the nearest neighbours are listed, so longer bonds may be left out.", "In such a compound of Pt, HSE06's gap may be too wide as well as too narrow, and the levels' depths err with it.", "The remaining notes are on the crystal's structure and ground state.", "The gap in r²SCAN is typically 20 to 30% too narrow, by our tests.", "With spin–orbit coupling a gap in r²SCAN is usually too narrow, so it needn't be nearer the real one than the gap without."], "values": {"host_band_gap_eV": 4.61, "stable_charges": [1, 0, -1], "transition_levels": [{"charges": "+1/0", "above_valence_band_eV": 3.26, "below_conduction_band_eV": 1.34}, {"charges": "0/-1", "above_valence_band_eV": 3.83, "below_conduction_band_eV": 0.77}]}, "structure": {"cell": {"a": 7.266}, "sites": [["Na", "8c", 0.25, 0.25, 0.25], ["Pt", "4a", 0, 0, 0], ["H", "24e", 0.2251, 0, 0]], "relaxed_in": "r²SCAN", "starting_structure": "a calculated one from the Materials Project"}, "ground_state": {"method": "r²SCAN", "program": "our DFT code", "energy_above_hull_meV_per_atom": 0, "magnetic_order": "none"}, "notes_on_the_results": {"notes": ["VASP then ran HSE06 on three of the defect's structures and on the perfect cell, with the atoms held. Those are the states that were stable in r²SCAN or might become so, and the hybrid hasn't tested any other charge. The valence-band top is the perfect cell's highest level, moved by r²SCAN's step from its k-point to the true top, and the gap of 4.6 eV is HSE06's by our DFT code. These values leave out spin–orbit coupling, which narrows the ground state's gap by 0.15 eV.", "As the Fermi level rises through the gap, the defect's charge goes from +1 to 0, then −1. (+1/0) lies 3.26 eV above the valence-band top and 1.34 eV below the conduction-band bottom. (0/−1) lies 3.83 eV above the valence-band top and 0.77 eV below the conduction-band bottom.", "Counting from the valence-band top, the study from r²SCAN's energies, in the same gap, has (+1/0) at 3.15 eV; (0/−1) at 3.80 eV.", "At a charge of −1, it has 1 H at 0.93 Å. At a charge of 0, with one unpaired electron and 53% of the atoms' spin on one Pt, it has 1 H at 0.87 Å. At a charge of +1, it has 1 H at 0.97 Å."], "on_the_method": {"known_error": "This sort of defect wasn't checked systematically, but donors' levels deeper than 0.1 eV were 0.3 eV from measured ones on average, and anion vacancies' 0.5 eV."}}, "run_times": {"this_property": ["Our DFT code, r²SCAN single point (9 atoms, 5×5×5 k-mesh): 3 s on 4 vCPUs (Intel Xeon 6975P-C).", "Our DFT code, HSE06 single point with band energies (9 atoms, 4×4×4 k-mesh, bands at 1 k-point): 6 s on 16 vCPUs (Intel Xeon).", "Our DFT code, r²SCAN single point with band energies (9 atoms, 6×6×6 k-mesh, bands at 4 k-points): 5 s on 4 vCPUs (Intel Xeon).", "Our DFT code, r²SCAN DFPT Γ-point phonons, permittivity and Born charges with their ground state (9 atoms, 5×5×5 k-mesh, further k-points of its own for the field's response): 14 s on 4 vCPUs (Intel Xeon).", "pydefect, finite-size charge corrections, 12 runs: 2 to 4 s each on 4 vCPUs (AMD EPYC), summing to 32 s.", "Its runs, timed or not, include those on the perfect crystal, and the semilocal search for the defect's structures."]}}